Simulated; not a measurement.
{"formula": "Ca4PdAg", "space_group": "P4/mcc", "property": "optical response and colour of a metal", "method": {"name": "r²SCAN", "program": "dft", "known_error": "In our tests on 21 metals, its reflectance near 633 nm missed the measured one by 4 percentage points in the median, but by 19 to 28 in copper, TiN and AuAl₂, and in an earlier test by 38 in VN."}, "notes": ["The spectrum is that of independent particles, without local fields or spin–orbit coupling. The free electrons' damping isn't calculated, but taken as 0.1 eV. The transitions between bands are smeared by 0.1 eV, and their lifetimes, which would smooth peaks and dips, are left out.", "A reflectance is a flat surface's at normal incidence, and the colour is that of its mirror reflection in daylight. They and ε are means over polarisations. The film is free-standing and has that mean ε, and the sunlight is AM1.5G. The sphere is far smaller than the wavelength, and a value for a range is a mean over photon energy.", "The lowest plasmon is taken as the first energy at which ε₁ rises through zero with an ε₂ under 2, or under 5 if that zero is sharp. The strongest peak of energy loss can lie far higher."], "values": {"unscreened_plasma_energy_of_free_electrons_eV": 3.88, "least_unscreened_plasma_energy_over_polarisations_eV": 3.52, "polarisation_of_plasmon_and_onset": "along c", "lowest_plasmon_eV": 3.8, "interband_onset_eV": null, "width_of_clear_window_above_plasmon_eV": 0.0, "reflectance_percent": {"450 nm": 54, "550 nm": 71, "633 nm": 76, "650 nm": 77}, "permittivity_at_633_nm": {"ε1": -9.6, "ε2": 5.1}, "interband_ε2": {"0.5 eV": 51, "0.75 eV": 39, "1 eV": 30, "1.25 eV": 17, "1.5 eV": 10, "2 eV": 4.7, "3 eV": 2.9, "5 eV": 3.1}, "plasmonic_quality_−ε1/ε2_at_633_nm": 1.9, "colour_CIELAB": {"L*": 87, "a*": -1, "b*": 14, "C*": 14}, "sunlight_absorbed_by_an_opaque_piece_percent": 27, "daylight_through_a_10_nm_film_percent": 59, "width_of_hyperbolic_range_eV": 0.0, "absorption_of_a_small_sphere_in_water_um2_per_um3": {"400 to 700 nm": 60, "700 to 1350 nm": 4.6}, "mean_interband_ε2_from_800_to_2500_nm": 28}, "structure": {"cell": {"a": 7.299, "c": 6.613}, "sites": [["Ca", "8m", 0.1709, 0.3103, 0], ["Pd", "2a", 0, 0, 0.25], ["Ag", "2c", 0.5, 0.5, 0.25]], "relaxed_in": "r²SCAN", "starting_structure": "a calculated one from the Alexandria database"}, "ground_state": {"method": "r²SCAN", "program": "dft", "energy_above_hull_meV_per_atom": 33, "magnetic_order": "none"}, "notes_on_the_results": {"notes": ["The free electrons' plasma energy is 3.88 eV (3.5 across c and 4.5 along c). The plasmon is given for light polarised along c, where the crystal conducts best. With the transitions between bands, the lowest plasmon lies at 3.80 eV, where that polarisation's ε₁ rises through zero and ε₂, with the free electrons' part, is 2.0. By axis, the lowest plasmons are: none under 8 eV (a zero at 3.55 eV is too damped) across c and 3.80 eV along c.", "Up to 8 eV, the mean ε₂ of the transitions between bands has local peaks of 3.4 at 3.8 eV and 3.6 at 5.8 eV. For light polarised along c, the ε₂ of the transitions between bands is already over 1 at 0.3 eV, the lowest energy that is looked at, so no onset is given. It is over 1 at the plasmon, so no clear window, in which it would stay under 1, opens there.", "At 633 nm, depending on the polarisation, it reflects 74% across c and 80% along c, a contrast of 6 points.", "Between 0.5 and 5 eV, a small sphere of it in water absorbs with its most prominent peak at 2.72 eV, where its cross-section for each volume is 100 μm² per μm³ and ε is −3.6 + 2.5i for the polarisation that absorbs most. The sphere's plasmon needs ε₁ near −3.5 and a small ε₂.", "From 3.81 eV to 4.38 eV, ε₁ is negative for one polarisation and positive for another, and that is the widest of several such stretches. But to count as hyperbolic it has to be larger in size than ε₂ in both, and no such range is 0.05 eV wide. Within that stretch it comes nearest at 3.96 eV, where ε is −0.95 + 3.6i across c and 0.39 + 2.4i along c."]}, "run_times": {"this_property": ["r²SCAN single point with independent-particle optics (12 atoms, 180 k-points, 45-point k-mesh for the optics, 225 bands, k·p interpolation between the k-points): 2.0 min on 4 vCPUs (AMD EPYC)."]}}